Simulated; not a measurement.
{"formula": "Zr3FeZn2", "space_group": "Cmmm", "property": "relaxed structure and formation energy", "method": {"name": "r²SCAN", "program": "dft", "known_error": "On magnetic metals in our tests, it missed measured formation enthalpies by 0.08 eV per atom and volumes by 2% on average. Its competing phases and elements may have used any of our builds. Put on one zero, their energies agreed within 0.13 meV per atom in nine of ten, but about one magnetic run in fifty ended in another state."}, "notes": ["A learned potential took the relaxation's first steps, and DFT finished it. No distortion of lower symmetry was looked for, except any that an order of spins or orbitals brings, so the crystal may be unstable against one.", "The hull is built from a list of measured and predicted phases of these elements, in the same method. Most of those were relaxed by a learned potential and then loosely by DFT, which in a few left the potential's cell as it was.", "In our tests the cohesive energies of 22 transition metals missed by 0.4 eV per atom on average, and a compound carries its elements' errors in proportion.", "The states at the Fermi level are averaged over about 0.1 eV.", "A label such as Zr1 counts that element's sites, in the structure's order.", "The formation energy is relative to ω-Zr (lower in r²SCAN than its usual form), ferromagnetic bcc Fe and hcp Zn.", "r²SCAN puts the magnetic metals Cr, Fe and Co too low in energy beside many of their compounds, so one that has been made can seem unstable, most of all where that element is among its competing phases. In our tests, the formation energies of CoSb, Co₂P, Zr₂Co, HfCo₂, FeGe, FeSi and Cr₃Si lay about 0.1 to 0.2 eV per atom above measured ones, but those of Pt's alloys with Cr or Fe (CrPt₃, FePt, FePt₃ and Fe₃Pt) lay about as far below.", "r²SCAN can give a metal moments that are too large, or that the real one lacks, and can choose the wrong order."], "values": {"formation_energy_eV_per_atom": -0.219, "energy_above_hull_meV_per_atom": 46, "cohesive_energy_eV_per_atom": 4.33, "band_gap_eV": 0.0, "states_at_fermi_level_per_eV_per_atom": 0.56, "unenhanced_sommerfeld_coefficient_mJ_per_K2_per_mol_of_atoms": 1.32, "density_g_per_cm3": 7.12, "volume_Å3_per_atom": 17.88, "magnetic_order": "ferrimagnetic", "kind_of_order_is_decided_in_this_method": true, "net_moment_μB_per_formula_unit": 0.15, "dimensions_of_bonding": 3, "is_polar": false, "nearest_neighbours_Å": {"Zr–Fe": 2.77, "Zr–Zn": 2.83}, "neighbours": {"Zr1": "2 Fe at 2.77 Å, 6 Zn (2 at 2.83, 2 at 2.84 and 2 at 2.88 Å) and 6 Zr (1 at 3.21, 4 at 3.34 and 1 at 3.37 Å)", "Zr2": "3 Fe at 2.82 Å, 5 Zn at 2.86 to 2.94 Å and 6 Zr at 3.16 to 3.43 Å", "Fe": "8 Zr (2 at 2.77 and 6 at 2.82 Å) and 4 Zn (2 at 3.25 and 2 at 3.29 Å)", "Zn1": "8 Zr (4 at 2.83 and 4 at 2.86 Å), 4 Fe at 3.25 Å and 2 Zn at 3.29 Å", "Zn2": "8 Zr (4 at 2.88 and 4 at 2.94 Å) and 6 Zn (4 at 3.27 and 2 at 3.29 Å)", "Zn3": "8 Zr (2 at 2.84, 2 at 2.88 and 4 at 2.90 Å), 4 Zn (2 at 3.27 and 2 at 3.35 Å) and 2 Fe at 3.29 Å"}, "shortest_distances_of_other_pairs_Å": {"Fe–Fe": 3.39}, "lowest_mixture_of_other_formulas": [{"formula": "ZrZn", "space_group": "Pm-3m", "share_of_atoms": 0.667, "formation_energy_eV_per_atom": -0.322, "structure_is_from": "the Materials Project"}, {"formula": "ZrFe2", "space_group": "Fd-3m", "share_of_atoms": 0.25, "formation_energy_eV_per_atom": -0.199, "structure_is_from": "the Materials Project"}, {"formula": "Zr", "share_of_atoms": 0.083}], "energy_above_that_mixture_meV_per_atom": 46}, "structure": {"cell": {"a": 4.664, "b": 13.963, "c": 6.589}, "sites": [["Zr", "4k", 0, 0, 0.244], ["Zr", "8n", 0, 0.3293, 0.2395], ["Fe", "4i", 0, 0.1618, 0], ["Zn", "2b", 0.5, 0, 0], ["Zn", "2c", 0.5, 0, 0.5], ["Zn", "4j", 0, 0.1639, 0.5]], "relaxed_in": "r²SCAN", "before_relaxation": {"source": "a calculated one from the Alexandria database", "space_group": "Cmmm", "cell": {"a": 4.644, "b": 13.91, "c": 6.63}, "sites": [["Zr", "4k", 0, 0, 0.2428], ["Zr", "8n", 0, 0.3291, 0.2386], ["Fe", "4i", 0, 0.1636, 0], ["Zn", "2b", 0.5, 0, 0], ["Zn", "2c", 0.5, 0, 0.5], ["Zn", "4j", 0, 0.1638, 0.5]]}}, "notes_on_the_results": {"notes": ["Another structure of this formula, one from Alexandria in space group P4/mmm, lies 14 meV per atom below the crystal. That structure has a formation energy of −0.233 eV per atom and 17.8 Å³ per atom, and is listed with 6 atoms in its primitive cell. On its own mesh of k-points, that structure's gap is zero in r²SCAN."]}, "run_times": {"relaxation_and_ground_state": ["The learned potential PET-OMat, first guess at the structure, which DFT may not use (12 atoms): 8 s on 4 vCPUs (AMD EPYC).", "r²SCAN single point, 2 runs (12 atoms, spin-polarised): 55 s (48 k-points) and 66 s (192 k-points, light settings) on 4 vCPUs.", "r²SCAN single point, 2 runs (12 atoms, spin-polarised, light settings): 24 s (200 k-points) and 27 s (192 k-points) on 16 vCPUs.", "r²SCAN relaxation, 3 runs (spin-polarised): from 34 s (24 atoms, 96 k-points, 6 steps) to 2.3 min (48 atoms, 108 k-points, 4 steps) on 16 vCPUs, summing to 4.0 min.", "r²SCAN single point, 3 runs (12 atoms, 192 k-points, light settings): from 12 s to 81 s (spin-polarised) on 4 vCPUs, summing to 2.0 min.", "r²SCAN single point, 18 runs (spin-polarised): from 15 s (24 atoms, 96 k-points, light settings) to 2.3 min (48 atoms, 108 k-points) on 16 vCPUs, summing to 11 min.", "r²SCAN single point with band energies (12 atoms, 432 k-points, bands at 188 k-points, spin-polarised): 28 s on 16 vCPUs (AMD EPYC).", "Together these used 4.6 vCPU-hours."]}}